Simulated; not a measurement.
{"formula": "LiH4IO6·H2O", "space_group": "P-1", "property": "dielectric response", "method": {"name": "r²SCAN perturbation theory for the field, and r²SCAN+rVV10 finite displacements for the vibrations, at 0 K", "program": "dft"}, "notes": ["Harmonic stretches of bonds to H lie several per cent above the real ones.", "Any group that turns in the real crystal, and would add to the static permittivity, is held here in one orientation.", "The indices and the reflectance, at normal incidence, hold well below the gap and above the vibrations, and the polarisability is by Clausius and Mossotti's relation. A single permittivity is a mean over directions, and the single index and the reflectance follow from the mean electronic permittivity. The principal indices are listed lowest first, and the birefringence is their spread.", "Tensors have x along a and y in the plane of a and b, and a Born tensor is that of the atom at its site's listed position, with a row for each direction of the field. An element's sites are numbered in the structure's order.", "The listed frequencies are harmonic, at Γ and transverse, with each degenerate set given once. Stability away from Γ wasn't calculated.", "The values leave out spin–orbit coupling.", "The remaining notes are on the crystal's structure and ground state.", "The gap in r²SCAN+rVV10 is typically 20 to 30% too narrow, by our tests."], "structure": {"cell": {"a": 5.538, "b": 5.683, "c": 9.536, "alpha": 101.06, "beta": 95.65, "gamma": 114.56}, "sites": [["Li", "2i", 0.2512, 0.2321, 0.0107], ["H", "2i", 0.139, 0.9168, 0.4171], ["H", "2i", 0.1777, 0.8604, 0.1464], ["H", "2i", 0.2164, 0.7633, -0.0109], ["H", "2i", 0.2014, 0.5445, 0.2832], ["H", "2i", 0.3136, 0.9514, 0.7348], ["H", "2i", 0.4466, 0.704, 0.5609], ["I", "2i", 0.3314, 0.3879, 0.7143], ["O", "2i", 0.0611, 0.7693, 0.3251], ["O", "2i", 0.1484, 0.8754, 0.0473], ["O", "2i", 0.2786, 0.428, 0.2372], ["O", "2i", 0.3229, 0.1099, 0.8043], ["O", "2i", 0.3356, 0.5634, 0.8934], ["O", "2i", 0.335, 0.1959, 0.5393], ["O", "2i", 0.3259, 0.6719, 0.6344]], "relaxed_in": "r²SCAN+rVV10", "starting_structure": "a measured one from the Crystallography Open Database"}, "values": {"static_permittivity": 6.22, "electronic_permittivity": 2.75, "ionic_permittivity": 3.47, "refractive_index": 1.66, "principal_refractive_indices": [1.625, 1.639, 1.711], "birefringence": 0.086, "reflectance_below_the_gap": 0.061, "electronic_polarisability_Å3_per_formula_unit": 11.5, "static_permittivity_tensor": [[6.58, 0.38, -0.09], [0.38, 6.29, -0.34], [-0.09, -0.34, 5.8]], "electronic_permittivity_tensor": [[2.73, -0.04, -0.12], [-0.04, 2.71, 0.07], [-0.12, 0.07, 2.81]], "born_charges_e": [{"site": "Li", "mean": 1.1, "tensor": [[0.94, 0.07, 0.09], [0.07, 1.03, -0.01], [0.09, -0.04, 1.34]]}, {"site": "H1", "mean": 0.74, "tensor": [[0.25, 0.21, 0.3], [0.08, 0.9, 0.71], [0.07, 0.66, 1.07]]}, {"site": "H2", "mean": 0.52, "tensor": [[0.45, 0.15, -0.21], [0.1, 0.43, -0.13], [-0.1, -0.13, 0.68]]}, {"site": "H3", "mean": 0.69, "tensor": [[0.77, -0.23, -0.33], [-0.23, 0.5, 0.23], [-0.48, 0.32, 0.81]]}, {"site": "H4", "mean": 0.64, "tensor": [[1.17, -0.62, -0.35], [-0.17, 0.42, 0.03], [-0.08, 0.04, 0.35]]}, {"site": "H5", "mean": 0.71, "tensor": [[0.64, -0.4, -0.34], [-0.49, 1.08, 0.64], [-0.1, 0.17, 0.43]]}, {"site": "H6", "mean": 0.76, "tensor": [[0.77, 0.33, -0.46], [0.51, 0.53, -0.49], [-0.74, -0.42, 0.97]]}, {"site": "I", "mean": 4.8, "tensor": [[4.91, 0.2, 0.11], [0.02, 4.87, -0.32], [0.17, -0.16, 4.62]]}, {"site": "O1", "mean": -1.57, "tensor": [[-1.95, -0.27, -0.2], [-0.35, -1.29, -0.43], [-0.08, -0.4, -1.48]]}, {"site": "O2", "mean": -1.09, "tensor": [[-1.06, -0.02, 0.22], [0.02, -0.99, -0.04], [0.26, -0.1, -1.22]]}, {"site": "O3", "mean": -1.36, "tensor": [[-2.03, 0.01, 0.09], [-0.14, -0.96, -0.14], [-0.05, -0.1, -1.07]]}, {"site": "O4", "mean": -1.41, "tensor": [[-1.12, 0.46, 0.16], [0.47, -1.91, -0.08], [0.02, 0.14, -1.2]]}, {"site": "O5", "mean": -1.41, "tensor": [[-1.25, 0.11, 0.3], [0.08, -1.18, -0.2], [0.18, -0.18, -1.81]]}, {"site": "O6", "mean": -1.6, "tensor": [[-1.32, -0.13, 0.3], [-0.13, -1.44, -0.2], [0.45, -0.28, -2.05]]}, {"site": "O7", "mean": -1.53, "tensor": [[-1.17, 0.14, 0.33], [0.15, -1.98, 0.44], [0.39, 0.45, -1.43]]}], "infrared_active_frequencies_cm-1": [97, 140, 170, 173, 205, 213, 232, 259, 286, 299, 329, 361, 372, 381, 388, 416, 423, 454, 550, 582, 592, 599, 614, 637, 655, 685, 733, 746, 770, 798, 855, 1132, 1201, 1213, 1252, 1636, 2939, 3139, 3271, 3331, 3436, 3686], "permittivity_that_each_adds": [0.08, 0.43, 0.01, 0.06, 0.22, 0.09, 0.07, 0.03, 0.3, 0.19, 0.08, 0.38, 0.12, 0.21, 0.08, 0.05, 0.01, 0.07, 0.04, 0.11, 0.08, 0.05, 0.1, 0.05, 0.03, 0.05, 0.02, 0.06, 0.04, 0.09, 0.02, 0.0, 0.01, 0.02, 0.01, 0.01, 0.04, 0.06, 0.03, 0.02, 0.01, 0.01], "other_optical_frequencies_cm-1": [68, 76, 100, 140, 154, 173, 197, 204, 232, 238, 260, 287, 297, 332, 334, 372, 377, 389, 422, 442, 477, 539, 568, 591, 597, 614, 631, 672, 703, 718, 732, 793, 825, 849, 1142, 1193, 1229, 1289, 1635, 2925, 3060, 3274, 3332, 3419, 3688], "highest_polar_longitudinal_frequency_cm-1": 3700}, "ground_state": {"method": "r²SCAN+rVV10", "program": "dft", "energy_above_hull_meV_per_atom": 20, "magnetic_order": "none"}, "notes_on_the_results": {"notes": ["Of the 3.47 that the ions add to the mean permittivity, 0.43 comes from the vibration at 140 cm⁻¹ (kinetic energy 79% O and 14% Li), 0.38 from that at 361 cm⁻¹ (68% O, 17% I and 11% Li) and 0.30 from that at 286 cm⁻¹ (50% O and 37% Li). The polar vibrations' mean frequency, weighted by what each adds and taken over inverse squares, is 264 cm⁻¹. That leaves out those under 140 cm⁻¹, which together add only 0.08.", "The lowest optical vibration's kinetic energy is 51% O and 45% I, and the highest one's 94% H.", "The structure's symmetry forbids piezoelectricity."], "on_the_method": {"known_error": "In our tests against measurements, in r²SCAN, electronic permittivities of main-group and closed-shell compounds were typically 4% too high (65 crystals), and static ones under 20 were 4% off (85, mostly measured at room temperature), but no tested crystal was molecular or hydrogen-bonded."}}, "run_times": {"this_property": ["r²SCAN+rVV10 finite-difference Γ-point phonons with their ground state (30 atoms, 48 k-points): 9.8 min on 16 vCPUs (Intel Xeon).", "r²SCAN DFPT permittivity and Born charges with their ground state (30 atoms, 48 k-points, further k-points of its own for the field's response): 25 s on 16 vCPUs (Intel Xeon).", "Together these used 2.7 vCPU-hours."]}}